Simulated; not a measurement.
{"formula": "YPd2Au3", "space_group": "Imm2", "property": "band gap", "method": {"name": "HSE06, without phonons or spin–orbit coupling", "program": "dft", "known_error": "In our tests HSE06 closed several narrow gaps, of up to 0.3 eV, and an optical one of 0.75 eV. A zero can also be false where the real crystal has a lower symmetry."}, "structure": {"cell": {"a": 5.382, "b": 5.426, "c": 7.566}, "sites": [["Y", "2a", 0, 0, 0], ["Pd", "4d", 0, 0.2493, 0.3713], ["Au", "2b", 0, 0.5, 0.742], ["Au", "4c", 0.2496, 0, 0.6204]], "relaxed_in": "r²SCAN", "starting_structure": "a guess, made by putting other elements into another crystal's structure, and relaxing or resizing it with learned potentials"}, "values": {"band_gap_eV": 0.0, "band_gap_with_spin_orbit_eV": null}, "ground_state": {"method": "r²SCAN", "program": "dft", "energy_above_hull_meV_per_atom": 0, "band_gap_eV": 0.0, "band_gap_with_spin_orbit_eV": 0.0, "magnetic_order": "none"}, "notes_on_the_results": {"notes": ["HSE06 with spin–orbit coupling wasn't run, since so plain a metal would have no gap with it either."]}, "run_times": {"this_property": ["HSE06 single point with band energies (6 atoms, 5×5×5 k-mesh, bands at 8 k-points): 27 s on 16 vCPUs (AMD EPYC)."]}}